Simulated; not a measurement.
{"formula": "Yb2Ni12P7", "space_group": "P-6", "property": "a calculation that gave no result", "of": "relaxed structure and ground state", "method": {"name": "BEEF-vdW", "program": "VASP 6.6.1", "in_general": "The crystal is relaxed with density functional theory in VASP, a plane-wave PAW code, using BEEF-vdW, a nonlocal van der Waals functional that was trained on molecules, solids and surfaces, with spin. DFT starts from a learned potential's guess (PET-MAD or PET-OMat) where that lies near the starting structure, and from the starting structure too where the guess goes far. A few collinear magnetic orders are tried wherever a moment survives, and the relaxation keeps the starting symmetry unless such an order lowers it. All this is at 0 K, for perfectly ordered crystals, without zero-point energy, spin–orbit coupling or a Hubbard U. VASP gives the energies, forces and stresses, and our own optimiser moves the atoms and the cell, with the stress corrected for the finite cutoff."}, "notes": ["Its times may leave out other runs that it had begun."], "structure": {"relaxed_in": null, "starting_structure": "a calculated one from the Materials Project", "before_relaxation": {"space_group": "P-6", "cell": {"a": 9.016, "c": 3.658}, "sites": [["Yb", "1a", 0, 0, 0], ["Yb", "1d", "1/3", "2/3", 0.5], ["Ni", "3j", 0.1019, 0.394, 0], ["Ni", "3j", 0.3903, 0.2104, 0], ["Ni", "3k", 0.0469, 0.764, 0.5], ["Ni", "3k", 0.5464, 0.1195, 0.5], ["P", "1e", "2/3", "1/3", 0], ["P", "3j", 0.0746, 0.6274, 0], ["P", "3k", 0.2617, 0.0375, 0.5]]}}, "notes_on_the_results": {"notes": ["The electrons did not reach self-consistency."]}, "run_times": {"this_calculation": ["VASP, BEEF-vdW single point, 3 runs (21 atoms, light settings): from 28 min (144 k-points) to 71 min (144 k-points, spin-polarised) on 32 vCPUs, summing to 2.2 h.", "The learned potential PET-OMat, finite-difference Hessian to precondition DFT's relaxation, 2 runs (21 atoms): 11 to 12 s each on 4 vCPUs.", "VASP, BEEF-vdW relaxation, with its SCF unconverged, 3 runs (21 atoms, 128 k-points): from 74 min to 97 min (spin-polarised) on 32 vCPUs, summing to 4.2 h.", "VASP, check of an input that wasn't run, unfinished, 4 runs: 1 to 2 s each on 32 vCPUs, summing to 5 s.", "VASP, BEEF-vdW relaxation (21 atoms, 128 k-points, 6 steps): 83 min on 32 vCPUs (AMD EPYC).", "VASP, BEEF-vdW single point, with its SCF unconverged, 4 runs (21 atoms, 275 k-points): from 1.9 h to 2.2 h (spin-polarised) on 32 vCPUs, summing to 8.3 h.", "Together these used 514 vCPU-hours."]}}